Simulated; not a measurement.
{"formula": "Y2Rh5B4", "space_group": "Fmmm", "property": "orbital make-up of the electronic states", "method": {"name": "r²SCAN, with Löwdin's projections of the states", "program": "our DFT code", "known_error": "In our tests on 61 crystals, our DFT code and VASP agreed within 0.05 eV on a centre and 1 point on a share nine times in ten, but another choice of orbitals often changes a share by 10 to 60% of itself, and typically moves a centre by 0.1 eV, or by 0.3 for an early metal's d and 0.7 for a metal's p."}, "notes": ["Our DFT code projects the states on free atoms' orbitals, made orthogonal by Löwdin's method, and our own script averages over energy, so counts and shares are approximate.", "A shell's centre is the mean energy of the middle 80% of its filled states, over all its element's atoms, and its marks are the means around their 10% and 90% points. Its count includes its share of the bonds, so a formally empty shell has one too.", "Energies are from the Fermi level, and states are counted down to −12 eV, or −17 for Y 4d and B 2p. A shell may have gaps between its marks, so its centre is a mean and needn't be a level. Weight in a distant band can pull a mark far out, and the centre too.", "Densities of states are of both spins, and are converged to about 5%, except beside narrow peaks and in dips. Those at the Fermi level are averaged over about 0.1 eV, so beside a steep edge they take in its tail.", "The rest of the states lies in shells that aren't named, such as most elements' outer s, or in no orbital, as between the atoms. Most metals' empty p shells aren't projected on, so their neighbours' counts and shares take in part of that weight.", "The d shell of Y is wide enough to take in part of the neighbours' states, so its weight in the filled states and at the Fermi level can be too high."], "structure": {"cell": {"a": 5.428, "b": 9.681, "c": 11.293}, "sites": [["Y", "8i", 0, 0, 0.3576], ["Rh", "4a", 0, 0, 0], ["Rh", "8e", 0.25, 0.25, 0], ["Rh", "8f", 0.25, 0.25, 0.25], ["B", "16m", 0, 0.1562, 0.1328]], "relaxed_in": "r²SCAN", "starting_structure": "a calculated one from the Open Quantum Materials Database"}, "values": {"filled_shells": {"Y 4d": {"electrons_per_atom": 1.9, "centre_eV": -3.21, "lower_mark_eV": -7.5, "upper_mark_eV": -0.5}, "Rh 4d": {"electrons_per_atom": 8.1, "centre_eV": -3.85, "lower_mark_eV": -6.7, "upper_mark_eV": -1.8}, "B 2p": {"electrons_per_atom": 2.4, "centre_eV": -4.43, "lower_mark_eV": -6.7, "upper_mark_eV": -1.3}}, "states_at_the_fermi_level_per_eV_per_atom": 0.34, "mean_states_per_eV_per_atom_in_ranges_from_the_fermi_level": {"−1.5 to 0 eV": 0.3, "−0.3 to 0 eV": 0.23, "0 to 0.3 eV": 0.38, "0 to 1.5 eV": 0.58}, "shares_at_the_fermi_level_percent": {"Y 4d": 36, "Rh 4d": 36, "B 2p": 19, "the rest": 9}, "states_at_the_fermi_level_per_eV_per_atom_of_its_element": {"Y 4d": 0.67, "Rh 4d": 0.26, "B 2p": 0.17}}, "ground_state": {"method": "r²SCAN", "program": "our DFT code", "energy_above_hull_meV_per_atom": 0, "magnetic_order": "none"}, "notes_on_the_results": {"notes": ["Within 1.5 eV of the Fermi level the density of states, per eV and atom and averaged over about 0.1 eV, is highest (0.73) at +1.40 eV. Within 1.5 eV of the Fermi level it is lowest (0.13) at −0.60 eV."]}, "run_times": {"this_property": ["Our DFT code, r²SCAN single point with density of states (11 atoms, 8×8×8 k-mesh, 15×15×15 k-mesh for the density of states): 34 s on 16 vCPUs (AMD EPYC)."]}}